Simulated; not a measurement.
{"formula": "Y2AgZnAs2O2", "space_group": "P-4m2", "property": "relaxed structure and formation energy", "method": {"name": "r²SCAN", "program": "dft", "known_error": "On compounds other than oxides and halides in our tests, it missed measured formation enthalpies by 0.06 eV per atom and volumes by 1.6% on average. Its competing phases and elements may have used any of our builds. Put on one zero, their energies agreed within 0.13 meV per atom in nine of ten, but about one magnetic run in fifty ended in another state."}, "notes": ["A learned potential took the relaxation's first steps, and DFT finished it. No distortion of lower symmetry was looked for, except any that an order of spins or orbitals brings, so the crystal may be unstable against one.", "The hull is built from a list of measured and predicted phases of these elements, in the same method. Most of those were relaxed by a learned potential and then loosely by DFT, which in a few left the potential's cell as it was.", "In our tests the cohesive energies of 22 transition metals missed by 0.4 eV per atom on average, and a compound carries its elements' errors in proportion.", "The states at the Fermi level are averaged over about 0.1 eV.", "A label such as O1 counts that element's sites, in the structure's order.", "Our list of phases has no other structure of this formula, so none was compared."], "structure": {"cell": {"a": 3.917, "c": 9.227}, "sites": [["Y", "2g", 0, 0.5, 0.3817], ["Ag", "1a", 0, 0, 0], ["Zn", "1b", 0.5, 0.5, 0], ["As", "2g", 0, 0.5, 0.8115], ["O", "1c", 0.5, 0.5, 0.5], ["O", "1d", 0, 0, 0.5]], "relaxed_in": "r²SCAN", "before_relaxation": {"source": "a calculated one from the Open Quantum Materials Database", "space_group": "P-4m2", "cell": {"a": 3.944, "c": 9.147}, "sites": [["Y", "2g", 0, 0.5, 0.3803], ["Ag", "1a", 0, 0, 0], ["Zn", "1b", 0.5, 0.5, 0], ["As", "2g", 0, 0.5, 0.8077], ["O", "1c", 0.5, 0.5, 0.5], ["O", "1d", 0, 0, 0.5]]}}, "values": {"formation_energy_eV_per_atom": -1.912, "energy_above_hull_meV_per_atom": 76, "cohesive_energy_eV_per_atom": 4.91, "band_gap_eV": 0.0, "states_at_fermi_level_per_eV_per_atom": 0.18, "unenhanced_sommerfeld_coefficient_mJ_per_K2_per_mol_of_atoms": 0.42, "density_g_per_cm3": 6.25, "volume_Å3_per_atom": 17.7, "magnetic_order": "none", "dimensions_of_bonding": 3, "is_polar": false, "nearest_neighbours_Å": {"Y–O": 2.24, "Ag–As": 2.62, "Zn–As": 2.62}, "neighbours": {"Y": "4 O at 2.24 Å and 4 As at 3.29 Å [YO₄As₄ square antiprism; 1 more As at 3.97 Å]", "Ag": "4 As at 2.62 Å and 4 Zn at 2.77 Å [AgAs₄ tetrahedron, angles 97 to 116°]", "Zn": "4 As at 2.62 Å and 4 Ag at 2.77 Å [ZnAs₄ tetrahedron, angles 97 to 116°]", "As": "2 Ag at 2.62 Å, 2 Zn at 2.62 Å and 4 Y at 3.29 Å", "O1": "4 Y at 2.24 Å", "O2": "4 Y at 2.24 Å"}, "shortest_distances_of_other_pairs_Å": {"Y–Y": 3.53, "Ag–Ag": 3.92, "Zn–Zn": 3.92}, "lowest_mixture_of_other_formulas": [{"formula": "Y2O3", "space_group": "Ia-3", "share_of_atoms": 0.312, "formation_energy_eV_per_atom": -3.871, "structure_is_from": "the Materials Project"}, {"formula": "YZnAsO", "space_group": "P4/nmm", "share_of_atoms": 0.25, "formation_energy_eV_per_atom": -2.036, "structure_is_from": "the Materials Project"}, {"formula": "ZnAs2", "space_group": "P2_1/c", "share_of_atoms": 0.188, "formation_energy_eV_per_atom": -0.223, "structure_is_from": "the Materials Project"}, {"formula": "YAs", "space_group": "Fm-3m", "share_of_atoms": 0.125, "formation_energy_eV_per_atom": -1.816, "structure_is_from": "the Materials Project"}, {"formula": "Ag", "share_of_atoms": 0.125}], "energy_above_that_mixture_meV_per_atom": 76}, "notes_on_the_results": {"notes": ["Through its 4 As and 4 O, Y shares faces with 4 Y, edges with 4 Y, 2 Ag and 2 Zn, and corners with 4 Y, 4 Ag and 4 Zn. Through its 4 As, Ag shares edges with 4 Y and 4 Zn, and corners with 8 Y and 4 Ag (Ag–As–Ag 97°). Through its 4 As, Zn shares edges with 4 Y and 4 Ag, and corners with 8 Y and 4 Zn (Zn–As–Zn 97°).", "The formation energy is relative to hcp Y (ferromagnetic in r²SCAN, unlike the real metal; the moments lower that metal by about 40 meV per Y atom), fcc Ag, hcp Zn, black As (not its usual form) and O₂ molecules.", "No lower state came from starting with parallel spins."]}, "run_times": {"relaxation_and_ground_state": ["The learned potential PET-MAD, first guess at the structure, which DFT may not use (8 atoms): 12 s on 4 vCPUs (AMD EPYC).", "r²SCAN single point, 5 runs (8 atoms): from 9 s (256 k-points, light settings) to 16 s (648 k-points) on 4 vCPUs (AMD EPYC), summing to 68 s.", "r²SCAN relaxation (8 atoms, 256 k-points, 6 steps): 20 s on 4 vCPUs (AMD EPYC).", "r²SCAN single point with band energies (8 atoms, 294 k-points, bands at 160 k-points): 24 s on 4 vCPUs (AMD EPYC).", "Together these used 8.3 vCPU-minutes."]}}